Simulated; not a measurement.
{"formula": "Ni2PtAl", "space_group": "P4/mmm", "property": "magnetic ground state among collinear orders", "method": {"name": "r²SCAN", "program": "dft", "known_error": "On metals of V to Ni other than oxides and halides in our tests, it told rightly whether a magnet has a net moment or is an antiferromagnet in 82 of 96, made strong magnets' net moments 14% too large on average, and gave moments to 13 of 22 that have no magnetic order. Its competing phases and elements may have used any of our builds. Put on one zero, their energies agreed within 0.13 meV per atom in nine of ten, but about one magnetic run in fifty ended in another state."}, "notes": ["The moments are spins alone, and a site's is that within a sphere whose radius is about 0.4 of its atom's shortest bond.", "The values with spin–orbit coupling rest on a further run, with no atom moved and the spins started along c. All the others leave it out.", "Moments that are too large can reverse the polarisation's sign, as they do in iron.", "In our tests r²SCAN made most magnetic metals' net moments too large, a few by over half. A weak moment can be several times too large, and even a large one may not be real."], "caution": "Some of these results are doubtful; see the notes after them.", "values": {"magnetic_order": "ferromagnetic", "kind_of_order_is_decided_in_this_method": true, "net_moment_μB_per_formula_unit": 0.91, "magnetisation_T": 0.22, "site_moments_μB": {"Ni": 0.49, "Pt": 0.11, "Al": -0.03}, "spin_polarisation_at_fermi_level_percent": -56, "with_spin_orbit": {"sizes_of_spin_moments_μB": {"Ni": 0.48}, "net_spin_moment_μB_per_formula_unit": 0.9}, "without_it_on_the_same_k_points": {"sizes_of_spin_moments_μB": {"Ni": 0.49}, "net_spin_moment_μB_per_formula_unit": 0.91}, "list_of_orders": [{"order": "parallel spins", "energy_meV_per_magnetic_atom": 0}, {"order": "spins opposed in none of the Ni–Ni pairs at 2.57 Å and half at 3.74 Å", "energy_meV_per_magnetic_atom": 21}, {"order": "spins opposed in none of the Ni–Ni pairs at 2.57 Å and all at 3.74 Å (0.2 μB on Ni)", "energy_meV_per_magnetic_atom": 36}, {"order": "spins opposed in half of the Ni–Ni pairs at 2.57 Å and all at 3.74 Å (0.2 μB on Ni)", "energy_meV_per_magnetic_atom": 38}]}, "structure": {"cell": {"a": 3.629, "c": 3.74}, "sites": [["Ni", "2e", 0, 0.5, 0.5], ["Pt", "1a", 0, 0, 0], ["Al", "1c", 0.5, 0.5, 0]], "relaxed_in": "r²SCAN", "starting_structure": "a calculated one from the Alexandria database"}, "ground_state": {"method": "r²SCAN", "program": "dft", "energy_above_hull_meV_per_atom": 0}, "notes_on_the_results": {"notes": ["By their coarse meshes of k-points, the list's energies can be several meV off.", "The polarisation is averaged over about 0.1 eV, and is negative since it favours the minority spin.", "This is the lowest state found from 11 collinear starts. The list's distances and energies, per Ni, are from rougher runs with fewer k-points, on the structure relaxed from parallel spins. With the two compared states relaxed and with the full k-points, the best other state of short period (spins opposed in none of the pairs at 2.57 Å and all at 3.74 Å) lies 35 meV per Ni higher. An order that turns over less often, as with two layers up and two down, or unevenly, as with one spin in four, lies closer to parallel spins, at +20 meV per Ni with the full k-points, but isn't counted as the best other state. The list leaves out further states, from +40 up."]}}